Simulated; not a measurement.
{"formula": "Sc4PdAgZn2", "space_group": "R-3m", "property": "surface energy and work function", "of": {"face": "(1 0 -1 1)", "terminations": ["Ag, with Sc at 0.51 Å beneath it as cut", "Sc, with Zn at 0.50 Å, Sc at 1.01 Å and Pd at 1.50 Å beneath it as cut"]}, "method": {"name": "r²SCAN on a slab", "program": "dft", "known_error": "In our r²SCAN tests, work functions were 0.2 eV too low on average and up to 0.7 (37 faces of 16 crystals), and five elements' mean surface energies within 21% of measurement; compounds' are untested."}, "notes": ["The surface stress is rough: in our test on one face of a metal, it went from 0.8 to 1.9 N/m with the mesh and the thickness.", "The cut breaks 16.2 Sc–Zn (2.86 to 2.94 Å), 13.5 Sc–Sc (3.28 to 3.43 Å), 10.8 Sc–Ag (2.92 to 2.95 Å), 8.1 Ag–Zn (3.32 Å), 5.4 Pd–Zn (3.37 Å) and 5.4 Sc–Pd (2.88 Å) bonds per nm², for the two new faces together.", "The slab's two sides differ, so its energy and stress are their means, and any pair of numbers is in the order of the terminations.", "The slab is bare and stoichiometric. A learned potential (PET-OMat) chose its cut and starting positions, from which r²SCAN relaxed it, with its middle held. A reconstruction may have been missed, and no other thickness was tried."], "structure": {"cell": {"a": 4.735, "c": 23.153}, "sites": [["Sc", "6c", 0, 0, 0.1219], ["Sc", "6c", 0, 0, 0.3724], ["Pd", "3a", 0, 0, 0], ["Ag", "3b", 0, 0, 0.5], ["Zn", "6c", 0, 0, 0.2478]], "relaxed_in": "r²SCAN", "starting_structure": "a calculated one from the Alexandria database", "slab": {"atoms": 24, "thickness_A": 12.1, "surface_cell": {"a": 4.73, "b": 8.19, "gamma": 106.8}}}, "values": {"mean_surface_energy_J_per_m2": 1.55, "work_function_eV": [3.6, 3.35], "mean_tensile_surface_stress_averaged_over_directions_N_per_m": 1.1, "outer_atoms_move_out_from_slab_middle_A": [{"Ag": -0.14}, {"Sc": -0.21}]}, "ground_state": {"method": "r²SCAN", "program": "dft", "energy_above_hull_meV_per_atom": 14, "magnetic_order": "none"}, "notes_on_the_results": {"notes": ["Another cut of this face gives 1.53 J/m²."]}, "run_times": {"this_property": ["The learned potential PET-OMat, first guess at the structure, which DFT may not use (8 atoms): 10 s on 4 vCPUs (Intel Xeon).", "The learned potential PET-OMat, screening and relaxations of candidate slabs, 3 runs (at most 112 atoms): from 33 s (1 face) to 4.0 min (15 faces) on 16 vCPUs, summing to 5.6 min.", "r²SCAN relaxation in a fixed cell, 5 runs (cell with vacuum): from 16 s (16 atoms, 64 k-points, 4 steps) to 1.7 min (24 atoms, 64 k-points, 5 steps) on 16 vCPUs (AMD EPYC), summing to 4.2 min.", "r²SCAN single point, 9 runs: from 11 s (8 atoms, 1,372 k-points) to 2.8 min (48 atoms, 42 k-points, cell with vacuum) on 16 vCPUs, summing to 9.8 min.", "r²SCAN single point (8 atoms, 1,296 k-points): 1.9 min on 4 vCPUs (Intel Xeon).", "Together these used 5.4 vCPU-hours.", "These runs were for 5 cuts of its faces together."]}}